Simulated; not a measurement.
{"formula": "V5Si2P", "space_group": "I4/mcm", "property": "relaxed structure and formation energy", "method": {"name": "r²SCAN", "program": "dft", "known_error": "On alloys and other crystals with few anions or none in our tests, it missed measured formation enthalpies by 0.05 eV per atom and volumes by 1.5% on average. Its competing phases and elements may have used any of our builds. Put on one zero, their energies agreed within 0.13 meV per atom in nine of ten, but about one magnetic run in fifty ended in another state."}, "notes": ["A learned potential took the relaxation's first steps, and DFT finished it. No distortion of lower symmetry was looked for, except any that an order of spins or orbitals brings, so the crystal may be unstable against one.", "The hull is built from a list of measured and predicted phases of these elements, in the same method. Most of those were relaxed by a learned potential and then loosely by DFT, which in a few left the potential's cell as it was.", "In our tests the cohesive energies of 22 transition metals missed by 0.4 eV per atom on average, and a compound carries its elements' errors in proportion.", "The states at the Fermi level are averaged over about 0.1 eV.", "A label such as V1 counts that element's sites, in the structure's order.", "The formation energy is relative to bcc V, diamond Si and black P (measured enthalpies usually start from red P or else from white P, which lies higher).", "Our list of phases has no other structure of this formula, so none was compared."], "values": {"formation_energy_eV_per_atom": -0.659, "energy_above_hull_meV_per_atom": 62, "cohesive_energy_eV_per_atom": 5.17, "band_gap_eV": 0.0, "states_at_fermi_level_per_eV_per_atom": 0.73, "unenhanced_sommerfeld_coefficient_mJ_per_K2_per_mol_of_atoms": 1.72, "density_g_per_cm3": 5.56, "volume_Å3_per_atom": 12.75, "magnetic_order": "none", "dimensions_of_bonding": 3, "is_polar": false, "nearest_neighbours_Å": {"Si–Si": 2.3, "V–Si": 2.38, "V–P": 2.51}, "neighbours": {"V1": "4 Si at 2.38 Å, 2 P at 2.74 Å and 8 V at 2.83 Å", "V2": "3 Si (1 at 2.41 and 2 at 2.49 Å), 2 P at 2.51 Å and 10 V at 2.57 to 3.22 Å", "Si": "1 Si at 2.30 Å and 8 V (2 at 2.38, 2 at 2.41 and 4 at 2.49 Å)", "P": "10 V (8 at 2.51 and 2 at 2.74 Å)"}, "lowest_mixture_of_other_formulas": [{"formula": "V5Si3", "space_group": "I4/mcm", "share_of_atoms": 0.611, "formation_energy_eV_per_atom": -0.622, "structure_is_from": "the Materials Project"}, {"formula": "V12P7", "space_group": "P-6", "share_of_atoms": 0.33, "formation_energy_eV_per_atom": -0.916, "structure_is_from": "the Materials Project"}, {"formula": "V10Si6P", "space_group": "P-31m", "share_of_atoms": 0.059, "formation_energy_eV_per_atom": -0.665, "structure_is_by_analogy": true}], "energy_above_that_mixture_meV_per_atom": 62}, "structure": {"cell": {"a": 6.105, "c": 10.947}, "sites": [["V", "4c", 0, 0, 0], ["V", "16l", 0.166, 0.666, 0.1529], ["Si", "8h", 0.3668, 0.8668, 0], ["P", "4a", 0, 0, 0.25]], "relaxed_in": "r²SCAN", "before_relaxation": {"source": "a calculated one from the Alexandria database", "space_group": "I4/mcm", "cell": {"a": 6.134, "c": 11.032}, "sites": [["V", "4c", 0, 0, 0], ["V", "16l", 0.166, 0.666, 0.1534], ["Si", "8h", 0.3667, 0.8667, 0], ["P", "4a", 0, 0, 0.25]]}}, "notes_on_the_results": {"notes": ["No lower state came from starting with parallel or opposed spins."]}, "run_times": {"relaxation_and_ground_state": ["The learned potential PET-OMat, first guess at the structure, which DFT may not use (16 atoms): 9 s on 4 vCPUs (Intel Xeon).", "r²SCAN single point, 7 runs (16 atoms): from 14 s (75 k-points, spin-polarised) to 28 s (200 k-points, spin-polarised, light settings) on 4 vCPUs, summing to 2.2 min.", "r²SCAN single point, 4 runs (spin-polarised, light settings): from 12 s (32 atoms, 100 k-points) to 19 s (16 atoms, 200 k-points) on 16 vCPUs, summing to 57 s.", "r²SCAN relaxation (16 atoms, 200 k-points, 6 steps): 7 s on 16 vCPUs (AMD EPYC).", "r²SCAN single point with band energies (16 atoms, 245 k-points, bands at 112 k-points): 8 s on 16 vCPUs (AMD EPYC).", "Together these used 29 vCPU-minutes."]}}